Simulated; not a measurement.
{"formula": "Y5In2Sn", "space_group": "I4/mcm", "property": "relaxed structure and formation energy", "method": {"name": "r²SCAN", "program": "dft", "known_error": "On alloys and other crystals with few anions or none in our tests, it missed measured formation enthalpies by 0.05 eV per atom and volumes by 1.5% on average. Its competing phases and elements may have used any of our builds. Put on one zero, their energies agreed within 0.13 meV per atom in nine of ten, but about one magnetic run in fifty ended in another state."}, "notes": ["A learned potential took the relaxation's first steps, and DFT finished it. No distortion of lower symmetry was looked for, except any that an order of spins or orbitals brings, so the crystal may be unstable against one.", "The values with spin–orbit coupling rest on a further run, with no atom moved and the spins started along c. All the others leave it out.", "The hull is built from a list of measured and predicted phases of these elements, in the same method. Most of those were relaxed by a learned potential and then loosely by DFT, which in a few left the potential's cell as it was.", "In our tests the cohesive energies of 22 transition metals missed by 0.4 eV per atom on average, and a compound carries its elements' errors in proportion.", "The states at the Fermi level are averaged over about 0.1 eV.", "A label such as Y1 counts that element's sites, in the structure's order.", "The formation energy is relative to hcp Y (ferromagnetic in r²SCAN, unlike the real metal; the moments lower that metal by about 40 meV per Y atom), tetragonal In and grey Sn.", "Our list of phases has no other structure of this formula, so none was compared.", "r²SCAN puts grey tin, the reference for Sn, about 0.1 eV per atom too far below white tin, the metal (against the real difference in Mehl et al., arXiv:2010.07168). So a metal's formation energy can be about 0.1 eV too high for each Sn atom, as our fit to measured intermetallics also finds, with a wide scatter. That changes its energy above the hull only where elemental Sn is a competing phase."], "caution": "Some of these results are doubtful; see the notes after them.", "structure": {"cell": {"a": 8.099, "c": 14.092}, "sites": [["Y", "4c", 0, 0, 0], ["Y", "16l", 0.1616, 0.6616, 0.1502], ["In", "8h", 0.368, 0.868, 0], ["Sn", "4a", 0, 0, 0.25]], "relaxed_in": "r²SCAN", "before_relaxation": {"source": "a calculated one from the Alexandria database", "space_group": "I4/mcm", "cell": {"a": 8.14, "c": 13.942}, "sites": [["Y", "4c", 0, 0, 0], ["Y", "16l", 0.1604, 0.6604, 0.1512], ["In", "8h", 0.3661, 0.8661, 0], ["Sn", "4a", 0, 0, 0.25]]}}, "values": {"formation_energy_eV_per_atom": -0.621, "energy_above_hull_meV_per_atom": 38, "cohesive_energy_eV_per_atom": 4.2, "band_gap_eV": 0.0, "states_at_fermi_level_per_eV_per_atom": 0.77, "unenhanced_sommerfeld_coefficient_mJ_per_K2_per_mol_of_atoms": 1.81, "density_g_per_cm3": 5.7, "volume_Å3_per_atom": 28.88, "magnetic_order": "ferromagnetic", "kind_of_order_is_decided_in_this_method": false, "net_moment_μB_per_formula_unit": 1.05, "formation_energy_with_spin_orbit_eV_per_atom": -0.625, "band_gap_with_spin_orbit_eV": 0.0, "states_at_fermi_level_with_spin_orbit_per_eV_per_atom": 0.77, "dimensions_of_bonding": 3, "is_polar": false, "nearest_neighbours_Å": {"In–In": 3.02, "Y–In": 3.17, "Y–Sn": 3.35}, "neighbours": {"Y1": "4 In at 3.17 Å, 2 Sn at 3.52 Å and 8 Y at 3.70 Å", "Y2": "3 In (1 at 3.17 and 2 at 3.19 Å), 2 Sn at 3.35 Å and 6 Y (1 at 3.46, 3 at 3.70 and 2 at 3.84 Å)", "In": "1 In at 3.02 Å and 8 Y (4 at 3.17 and 4 at 3.19 Å)", "Sn": "10 Y (8 at 3.35 and 2 at 3.52 Å)"}, "lowest_mixture_of_other_formulas": [{"formula": "Y3In2", "space_group": "I4/mcm", "share_of_atoms": 0.417, "formation_energy_eV_per_atom": -0.592, "structure_is_by_analogy": true}, {"formula": "Y5Sn3", "space_group": "P6_3/mcm", "share_of_atoms": 0.333, "formation_energy_eV_per_atom": -0.866, "structure_is_from": "the Materials Project"}, {"formula": "Y2In", "space_group": "P6_3/mmc", "share_of_atoms": 0.25, "formation_energy_eV_per_atom": -0.495, "structure_is_from": "the Materials Project"}], "energy_above_that_mixture_meV_per_atom": 38}, "notes_on_the_results": {"notes": ["The magnetic order is undecided, since the lowest states are too close to rank with confidence. DFT often gives a metal weak moments that the real one lacks, so this one's may not be real."]}, "run_times": {"relaxation_and_ground_state": ["The learned potential PET-MAD, first guess at the structure, which DFT may not use (16 atoms): 8 s on 4 vCPUs (Intel Xeon).", "r²SCAN single point, 8 runs (16 atoms): from 17 s (75 k-points, light settings) to 47 s (3×3×3 k-mesh, spin-polarised) on 4 vCPUs (Intel Xeon), summing to 4.8 min.", "r²SCAN single point, 5 runs (spin-polarised): from 50 s (32 atoms, 36 k-points, light settings) to 64 s (16 atoms, 75 k-points, light settings) on 16 vCPUs (Intel Xeon), summing to 4.8 min.", "r²SCAN relaxation, 2 runs (16 atoms, 5×5×5 k-mesh): 22 s (4 steps) and 1.9 min (spin-polarised, 7 steps) on 16 vCPUs (Intel Xeon).", "r²SCAN single point with band energies (16 atoms, 200 k-points, bands at 61 k-points, spin-polarised): 51 s on 16 vCPUs (Intel Xeon).", "r²SCAN single point with density of states (16 atoms, 75 k-points, 600-point k-mesh for the density of states, spin-polarised): 60 s on 16 vCPUs (Intel Xeon).", "r²SCAN+SOC single point with density of states (16 atoms, 75 k-points, 600-point k-mesh for the density of states): 3.2 min on 16 vCPUs (Intel Xeon).", "Together these used 3.5 vCPU-hours."]}}